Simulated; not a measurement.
{"formula": "V2Co9Zn", "space_group": "P4/mmm", "property": "magnetic ground state among collinear orders", "method": {"name": "r²SCAN", "program": "dft", "known_error": "On metals of V to Ni other than oxides and halides in our tests, it told rightly whether a magnet has a net moment or is an antiferromagnet in 82 of 96, made strong magnets' net moments 14% too large on average, and gave moments to 13 of 22 that have no magnetic order. Its competing phases and elements may have used any of our builds. Put on one zero, their energies agreed within 0.13 meV per atom in nine of ten, but about one magnetic run in fifty ended in another state."}, "notes": ["The moments are spins alone, and a site's is that within a sphere whose radius is about 0.4 of its atom's shortest bond.", "A label such as Co1 counts that element's sites, in the structure's order.", "Moments that are too large can reverse the polarisation's sign, as they do in iron.", "r²SCAN puts the magnetic metals Cr, Fe and Co too low in energy beside many of their compounds, so one that has been made can seem unstable, most of all where that element is among its competing phases.", "In our tests r²SCAN made most magnetic metals' net moments too large, a few by over half. A weak moment can be several times too large, and even a large one may not be real."], "caution": "Some of these results are doubtful; see the notes after them.", "structure": {"cell": {"a": 3.594, "c": 10.26}, "sites": [["V", "2g", 0, 0, 0.3332], ["Co", "1c", 0.5, 0.5, 0], ["Co", "2e", 0, 0.5, 0.5], ["Co", "2h", 0.5, 0.5, 0.3328], ["Co", "4i", 0, 0.5, 0.1682], ["Zn", "1a", 0, 0, 0]], "relaxed_in": "r²SCAN", "starting_structure": "a calculated one from the Alexandria database"}, "values": {"magnetic_order": "ferrimagnetic", "kind_of_order_is_decided_in_this_method": true, "net_moment_μB_per_formula_unit": 8.8, "magnetisation_T": 0.77, "site_moments_μB": {"V": -1.25, "Co1": 1.86, "Co2": 1.06, "Co3": 1.41, "Co4": 1.45, "Zn": -0.05}, "spin_polarisation_at_fermi_level_percent": -86, "list_of_orders": [{"order": "the ground state's order (spins opposed in none of the Co3–Co4 pairs at 2.47 Å, all of the Co4–V pairs at 2.47 Å, all of the Co2–V pairs at 2.48 Å, none of the Co1–Co4 pairs at 2.49 Å and none of the Co1–Co2 pairs at 5.44 Å)", "energy_meV_per_magnetic_atom": 0}, {"order": "spins opposed in none of the Co3–Co4 pairs at 2.47 Å, all of the Co4–V pairs at 2.47 Å, all of the Co2–V pairs at 2.48 Å, all of the Co1–Co4 pairs at 2.49 Å and all of the Co1–Co2 pairs at 5.44 Å", "energy_meV_per_magnetic_atom": 54}, {"order": "spins opposed in all of the Co3–Co4 pairs at 2.47 Å, all of the Co4–V pairs at 2.47 Å, half of the Co2–V pairs at 2.48 Å, none of the Co1–Co4 pairs at 2.49 Å and half of the Co1–Co2 pairs at 5.44 Å (0.4 μB on V)", "energy_meV_per_magnetic_atom": 57}]}, "ground_state": {"method": "r²SCAN", "program": "dft", "energy_above_hull_meV_per_atom": 80}, "notes_on_the_results": {"notes": ["By their coarse meshes of k-points, the list's energies can be several meV off.", "The polarisation is averaged over about 0.1 eV, and is negative since it favours the minority spin.", "Spins are opposed in all of the Co4–V pairs at 2.47 Å and in all of the Co2–V pairs at 2.48 Å.", "This is the lowest state found from 84 collinear starts. The list's distances and energies, per V or Co atom, are from rougher runs with fewer k-points, on the structure relaxed from parallel spins. Some spins of a parallel start turned over by themselves, so there is no relaxed parallel state to compare with. The list leaves out further states, from +58 up."]}}